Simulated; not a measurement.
{"formula": "Ag2CuInSe4", "space_group": "I-42m", "property": "electric field gradients and quadrupole couplings", "method": {"name": "r²SCAN", "program": "dft", "known_error": "In our tests on 74 crystals, 83 quadrupole couplings of various elements lay typically 10% from the measured ones, and within 25% four times in five, though small ones can be far off."}, "notes": ["The gradients are for atoms at rest. Vzz is the tensor's principal value of largest size. A coupling is the size of eQVzz/h, for the isotope's tabulated quadrupole moment Q (Stone, IAEA, INDC(NDS)-0833, 2021).", "Spin–orbit coupling is left out, which can move the gradients at and beside In. In our tests it moved some heavy elements' by next to nothing, and Bi's in Bi₂Se₃ by over half."], "caution": "Some of these results are doubtful; see the notes after them.", "structure": {"cell": {"a": 7.215, "c": 7.04}, "sites": [["Ag", "4d", 0, 0.5, 0.25], ["Cu", "2a", 0, 0, 0], ["In", "2b", 0, 0, 0.5], ["Se", "8i", 0.1761, 0.1761, 0.2287]], "relaxed_in": "r²SCAN", "starting_structure": "a calculated one from the Alexandria database"}, "values": {"sites": {"Ag": {"Vzz_1e21_V_per_m2": 10.5, "asymmetry": 0.0}, "Cu": {"Vzz_1e21_V_per_m2": 0.03}, "In": {"Vzz_1e21_V_per_m2": -10.2, "asymmetry": 0.0, "isotope": "115In", "quadrupole_coupling_size_MHz": 191, "highest_NQR_line_MHz": 31.8}, "Se": {"Vzz_1e21_V_per_m2": -13.9, "asymmetry": 0.76}}}, "ground_state": {"method": "r²SCAN", "program": "dft", "energy_above_hull_meV_per_atom": 96, "magnetic_order": "none"}, "notes_on_the_results": {"notes": ["At Cu, a coarser mesh of k-points changes the gradient by 19%.", "By Löwdin's projections, Cu's d orbitals hold 9.70 electrons, and dxy + dx²−y² − (dxz + dyz)/2 − dz² is +0.08, with z along the axis of Vzz. These counts move charge from anions to cations, so they compare only between sites with like neighbours, and to about 0.03 electron. A positive imbalance makes Vzz more positive, but uneven p orbitals, which aren't counted, often outweigh it.", "At Ag, In and Se, a coarser mesh of k-points may change the gradient by up to a quarter, or by 0.04 × 10²¹ V/m² where it is small.", "At Cu the asymmetry comes out as 0.00, with Vzz along c, and 63Cu's coupling and highest NQR line as 0.171 and 0.086 MHz. Only Vzz is given as a value, and it shows only that the gradient is near zero, since in a metal so small a one may be mostly the k-mesh's noise."]}, "run_times": {"this_property": ["r²SCAN single point with electric field gradients (8 atoms, 13×13×13 k-mesh): 41 s on 16 vCPUs (Intel Xeon).", "r²SCAN single point with electric field gradients (8 atoms, 11×11×11 k-mesh): 66 s on 4 vCPUs (Intel Xeon).", "r²SCAN single point (8 atoms, 8×8×8 k-mesh): 28 s on 4 vCPUs (Intel Xeon).", "Together these used 17 vCPU-minutes."]}}